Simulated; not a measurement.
{"formula": "Ba2NiReO6", "space_group": "Fm-3m", "property": "magnetic ground state among collinear orders", "method": {"name": "r²SCAN+U (U = 2.4 eV on Ni)", "program": "dft", "known_error": "On oxides and halides with a U in our tests, it told rightly whether a magnet has a net moment or is an antiferromagnet in 158 of 184, missed measured ordered moments by 0.3 μB on average, and gave an order to 10 of 11 that really have none. Its competing phases and elements may have used one too. Put on one zero, their energies agreed within 0.13 meV per atom in nine of ten, but about one magnetic run in fifty ended in another state."}, "notes": ["The moments are spins alone, and a site's is that within a sphere whose radius is about 0.4 of its atom's shortest bond. That holds only a third to three quarters of a 4d or 5d ion's spin.", "The values with spin–orbit coupling rest on a further run, with no atom moved and the spins started along c. All the others leave it out.", "The polarisation is averaged over about 0.1 eV.", "The magnetic orders were compared without spin–orbit coupling, which is strong on Re, and can change which is lowest."], "caution": "Some of these results are doubtful; see the notes after them.", "values": {"magnetic_order": "ferromagnetic", "kind_of_order_is_decided_in_this_method": true, "net_moment_μB_per_formula_unit": 3.0, "magnetisation_T": 0.27, "site_moments_μB": {"Ni": 1.75, "Re": 0.49, "O": 0.05}, "spin_polarisation_at_fermi_level_percent": 100, "whole_band_gap_of_the_insulating_spin_eV": 2.97, "with_spin_orbit": {"sizes_of_spin_moments_μB": {"Ni": 1.74, "Re": 0.46}, "net_spin_moment_μB_per_formula_unit": 2.96}, "without_it_on_the_same_k_points": {"sizes_of_spin_moments_μB": {"Ni": 1.75, "Re": 0.48}, "net_spin_moment_μB_per_formula_unit": 3.0}, "list_of_orders": [{"order": "parallel spins", "energy_meV_per_magnetic_atom": 0}, {"order": "spins opposed in 1/6 of the Ni–Re pairs at 4.03 Å", "energy_meV_per_magnetic_atom": 8.5}, {"order": "spins opposed in half of the Ni–Re pairs at 4.03 Å", "energy_meV_per_magnetic_atom": 11.4}, {"order": "Ni opposed to Re (spins opposed in all of the Ni–Re pairs at 4.03 Å)", "energy_meV_per_magnetic_atom": 18.7}]}, "measured": ["Measured on Ba2NiReO6 (six-layer hexagonal, P3m1): ordered moment 1.6 μB (for Ni, along c, neutron powder diffraction).", "Measured: saturation moment per atom 0.1 μB."], "structure": {"cell": {"a": 8.061}, "sites": [["Ba", "8c", 0.25, 0.25, 0.25], ["Ni", "4a", 0, 0, 0], ["Re", "4b", 0.5, 0.5, 0.5], ["O", "24e", 0.2611, 0, 0]], "relaxed_in": "r²SCAN+U (U = 2.4 eV on Ni)", "starting_structure": "a calculated one from the Materials Project"}, "ground_state": {"method": "r²SCAN+U", "program": "dft", "energy_above_hull_meV_per_atom": 29}, "notes_on_the_results": {"notes": ["By their coarse meshes of k-points, the list's energies can be several meV off.", "The lowest calculated mixture of competing phases rests on the fitted energy of Ni, with which that metal's compounds are usually off by 0.1 eV for each of its atoms, and seldom by over 0.3. Alloys and other metal-rich compounds of Ni are left out in r²SCAN+U, and one of them might lower the mixture.", "The pairs that O bridges at over 140° are Ni–O–Re at 4.03 Å (180°).", "This is the lowest state found from 16 collinear starts. The list's distances and energies, per Ni or Re atom, are from rougher runs with fewer k-points, on the structure relaxed from parallel spins. With the two compared states relaxed and with the full k-points, the best other state (spins opposed in 1/3 of the pairs at 4.03 Å) lies 7.5 meV per Ni or Re atom higher. The list leaves out further states, from +27 up.", "The Re ions lie on a symmetry axis and, by a rough count from the net moment, may have their d level partly filled. Uniform strains that split it led to no clearly lower state, but no run started from a Jahn–Teller distortion that alternates from ion to ion. So r²SCAN+U could have missed a gap that needs such a distortion, or an order of the orbitals or charges.", "The electrons with a U may settle in several states, and this is the lowest that a search found in this cell.", "It is a half-metal, with its gap in the minority spin.", "The crystal comes out as a metal with its U, which suits insulators: a U favours moments, and an order of charges or orbitals that would open a gap can be missed.", "Spin–orbit coupling takes the ground state's density of states at the Fermi level from 0.49 to 0.32 per eV per atom."]}}